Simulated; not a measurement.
{"formula": "Sr2CaUO6", "space_group": "P2_1/c", "property": "Seebeck coefficient against doping and temperature", "of": {"carriers": "holes"}, "method": {"name": "Boltzmann equation at a constant relaxation time, on r²SCAN's bands with spin–orbit coupling", "program": "The DFT code and BoltzTraP2 26.3.1", "known_error": "In our only tests with gaps over 1 eV in r²SCAN, on three oxides and TiCoSb, whose gaps reach 2.2 eV, it fell short of all 14 measured coefficients, typically by a third. Our checks add no k-points between the lines that a note describes, so a value can occasionally be off by several times what they show, above all where many bands cross near an edge, as in a supercell."}, "notes": ["Each mass is that of one parabolic band with as many holes and the same conductivity or Seebeck coefficient.", "The values without an axis are for grains of all orientations side by side. In so low a symmetry the axes are the conductivity's principal ones, which are found anew at each doping and temperature.", "While one sign of carrier conducts, the coefficient depends on how the relaxation time changes with energy, and not on its length. The second set of values has scattering in proportion to the density of states, which in doped crystals missed measurements by more, nearly always falling short, and sometimes had the wrong sign.", "Doping only moves the Fermi level in the static crystal's bands, which is crude at 10²¹ per cm³. Phonon drag and polarons are left out, and whether the crystal can be so doped or so heated isn't calculated.", "The remaining notes are on the crystal's structure and ground state.", "Where empty 5f levels set the gap, that in r²SCAN can be far narrower than a hybrid functional's, and we haven't tested it against measurement.", "With spin–orbit coupling a gap in r²SCAN is usually too narrow, so it needn't be nearer the real one than the gap without."], "caution": "Some of these results are doubtful; see the notes after them.", "values": {"net_doping_per_cm3": [1e+18, 1e+19, 1e+20, 1e+21], "seebeck_coefficient_microvolt_per_K": {"300 K": [691, 494, 299, 125], "600 K": [770, 572, 374, 179], "900 K": [808, 610, 412, 214]}, "seebeck_coefficient_with_scattering_by_density_of_states_microvolt_per_K": {"300 K": [607, 409, 217, 59], "600 K": [712, 513, 316, 127], "900 K": [768, 570, 372, 178]}, "seebeck_coefficient_by_axis_microvolt_per_K": {"best conducting": {"300 K": [693, 495, 300, 121], "600 K": [777, 579, 381, 187], "900 K": [814, 616, 418, 220]}, "second": {"300 K": [691, 493, 300, 134], "600 K": [767, 568, 370, 174], "900 K": [804, 606, 408, 210]}, "third": {"300 K": [689, 491, 297, 120], "600 K": [766, 567, 369, 174], "900 K": [805, 606, 408, 211]}}, "conductivity_over_relaxation_time_1e18_per_ohm_m_s": {"300 K": [0.0075, 0.075, 0.73, 5.8], "600 K": [0.0042, 0.042, 0.42, 3.6], "900 K": [0.0028, 0.028, 0.28, 2.5]}, "conductivity_over_relaxation_time_by_axis_1e18_per_ohm_m_s": {"best conducting": {"300 K": [0.0082, 0.082, 0.8, 6.4], "600 K": [0.0047, 0.047, 0.46, 4.1], "900 K": [0.0032, 0.032, 0.32, 2.9]}, "second": {"300 K": [0.0081, 0.08, 0.78, 6.1], "600 K": [0.0046, 0.046, 0.45, 3.9], "900 K": [0.003, 0.03, 0.29, 2.6]}, "third": {"300 K": [0.0063, 0.063, 0.61, 4.7], "600 K": [0.0034, 0.034, 0.34, 2.9], "900 K": [0.0022, 0.022, 0.22, 2.0]}}, "fermi_level_below_the_valence_band_top_eV": {"300 K": [-0.14, -0.08, -0.02, 0.05], "600 K": [-0.36, -0.24, -0.12, 0.01], "900 K": [-0.6, -0.42, -0.24, -0.05]}, "conductivity_mass_in_electron_masses": {"300 K": [3.7, 3.8, 3.9, 4.9], "600 K": [6.7, 6.7, 6.8, 7.8], "900 K": [10, 10, 10, 11]}, "seebeck_mass_in_electron_masses": {"300 K": [4.6, 4.6, 4.7, 4.8], "600 K": [4.3, 4.3, 4.2, 4.0], "900 K": [3.8, 3.8, 3.8, 3.6]}, "highest_power_factor_over_relaxation_time_1e10_W_per_m_K2_s": {"300 K": 9.9, "600 K": 12, "900 K": 11}, "doping_at_that_power_factor_per_cm3": {"300 K": 5e+20, "600 K": 9e+20, "900 K": 1e+21}, "seebeck_coefficient_at_that_power_factor_microvolt_per_K": {"300 K": 169, "600 K": 192, "900 K": 214}, "gap_of_these_bands_eV": 2.17}, "structure": {"cell": {"a": 5.929, "b": 6.087, "c": 10.301, "beta": 124.89}, "sites": [["Sr", "4e", 0.2343, 0.0482, 0.7475], ["Ca", "2a", 0, 0, 0], ["U", "2d", 0.5, 0, 0.5], ["O", "4e", 0.1678, 0.1888, 0.4509], ["O", "4e", 0.2523, 0.72, 0.4393], ["O", "4e", 0.3688, 0.0425, 0.2655]], "relaxed_in": "r²SCAN", "starting_structure": "a calculated one from the Materials Project"}, "ground_state": {"method": "r²SCAN", "program": "dft", "energy_above_hull_meV_per_atom": 0, "magnetic_order": "none"}, "notes_on_the_results": {"notes": ["Those differ slightly, which adds to the error of any difference between the runs, and can by itself fail a check.", "The bands have a gap of 2.17 eV, against a gap of 2.47 eV without spin–orbit coupling. r²SCAN puts empty f bands too low and filled ones too high, so these results would be unreliable if the narrow f bands of U lay near a band edge, which this calculation doesn't tell.", "Within 0.3 eV of their top, the valence bands have maxima at the zone-boundary point k = (0.5, 0.5, −0.5) (one valley), at Γ (one valley, 0.01 eV lower), at the zone-boundary point k = (0.5, 0.5, −0.5) (one valley, 0.09 eV lower), at the zone-boundary point k = (0, 0, 0.5) (one valley, 0.16 eV lower) and further off at other points. Here k is in the reciprocal axes of the conventional cell. Valleys with a barrier of under 15 meV between them count as one. Where two bands cross, the interpolation can make the crossing look like a valley.", "The sums count the calculated bands' states within 1.2 eV of the band edges, with BoltzTraP2's limit on the Fermi function's argument (fd._FD_XMAX) set to 60. For the second set, our script finds the mean squared velocity at each energy in bins of 0.005 meV, on up to eight randomly shifted k-meshes.", "BoltzTraP2 interpolated the bands from 253 k-points that symmetry leaves distinct, and misses further points near the edges by about 1 meV. The crystal's lattice planes lie up to 8.4 Å apart, so each k-point near a band edge was put on a line of 12 across the zone, at right angles to those planes. As a check, the sums were repeated with lines of half as many, and with a Fourier series that is smoother from one line to the next, each time with other random shifts. That changes the given tables of Seebeck coefficients and conductivities by 1% or less, with a coefficient's size taken as at least 86 μV/K and at most 500.", "The highest power factor is sought among the dopings of 10¹⁷ to 10²¹ per cm³ that give the coefficient the carriers' own sign, and leave the Fermi level within 0.5 eV of the gap. At 900 K it is still rising at one of those limits."]}, "run_times": {"this_property": ["r²SCAN+SOC single point with band energies, 2 runs (20 atoms, 36 k-points): 29 s (bands at 44 k-points) and 37 s (bands at 55 k-points) on 16 vCPUs (AMD EPYC).", "r²SCAN+SOC single point with band energies (20 atoms, 36 k-points, bands at 200 k-points): 6.8 min on 16 vCPUs (Intel Xeon).", "BoltzTraP2, band interpolation and Boltzmann transport, 3 runs (20 atoms, 18 bands): from 16 s (128 irreducible k-points) to 22 s (253 irreducible k-points) on 4 vCPUs (AMD EPYC), summing to 56 s.", "BoltzTraP2, band interpolation and search for valleys (20 atoms, 18 bands, 59 irreducible k-points): 2 s on 4 vCPUs (Intel Xeon).", "Together these used 2.2 vCPU-hours."]}}